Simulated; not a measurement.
{"formula": "Fe2CoGa", "space_group": "F-43m", "property": "relaxed structure and ground state", "method": {"name": "vdW-DF2", "program": "VASP 6.6.1", "in_general": "The crystal is relaxed with density functional theory in VASP, a plane-wave PAW code, using vdW-DF2, a nonlocal van der Waals functional, with spin. DFT starts from a learned potential's guess (PET-MAD or PET-OMat) where that lies near the starting structure, and from the starting structure too where the guess goes far. A few collinear magnetic orders are tried wherever a moment survives, and the relaxation keeps the starting symmetry unless such an order lowers it. All this is at 0 K, for perfectly ordered crystals, without zero-point energy, spin–orbit coupling or a Hubbard U. VASP gives the energies, forces and stresses, and our own optimiser moves the atoms and the cell, with the stress corrected for the finite cutoff.", "caveats": ["This functional's exchange is a GGA's, which makes a magnetic insulator's gap far too narrow, or closes it. In our test rev-vdW-DF2 gave NiCl₂ 1.0 eV, where HSE06 gave 4.2."]}, "notes": ["This functional's exchange is a GGA's, which makes a magnetic insulator's gap far too narrow, or closes it. In our test rev-vdW-DF2 gave NiCl₂ 1.0 eV, where HSE06 gave 4.2."], "structure": {"cell": {"a": 5.869}, "sites": [["Fe", "4a", 0, 0, 0], ["Fe", "4c", 0.25, 0.25, 0.25], ["Co", "4b", 0.5, 0.5, 0.5], ["Ga", "4d", 0.75, 0.75, 0.75]], "relaxed_in": "vdW-DF2", "starting_structure": "a calculated one from the Materials Project", "before_relaxation": {"space_group": "F-43m", "cell": {"a": 5.711}, "sites": [["Fe", "4a", 0, 0, 0], ["Fe", "4c", 0.25, 0.25, 0.25], ["Co", "4b", 0.5, 0.5, 0.5], ["Ga", "4d", 0.75, 0.75, 0.75]]}}, "values": {"volume_Å3_per_atom": 12.63, "density_g_per_cm3": 7.9, "formation_energy_eV_per_atom": -0.025, "band_gap_eV": 0.0, "magnetic_order": "ferromagnetic", "net_spin_moment_μB_per_formula_unit": 5.41, "largest_atomic_spin_moment_μB": 2.56}, "notes_on_the_results": {"notes": ["Relaxed Fe₂CoGa: space group F-43m, 4 atoms in the primitive cell, 12.63 Å³ per atom, 7.90 g/cm³", "Neighbours: Fe1 has 4 Fe at 2.54 Å, 4 Ga at 2.54 Å and 6 Co at 2.93 Å. Fe2 has 4 Co at 2.54 Å, 4 Fe at 2.54 Å and 6 Ga at 2.93 Å. Co has 10 Fe (4 at 2.54 and 6 at 2.93 Å) and 4 Ga at 2.54 Å. Ga has 10 Fe (4 at 2.54 and 6 at 2.93 Å) and 4 Co at 2.54 Å.", "Formation energy: −0.025 eV per atom, from ferromagnetic bcc Fe (space group Im-3m), ferromagnetic hcp Co (space group P6_3/mmc) and α-Ga (space group Cmce).", "Magnetism: ferromagnetic, with a net moment of 5.41 μB per formula unit (μ₀M = 1.248 T). The moments within atomic spheres, whose radii are about 0.4 of each atom's shortest bond and so grow with it, are Fe1 1.93, Fe2 2.56, Co 1.17, Ga −0.06 μB.", "This is the lowest state found from 17 collinear starts. On the structure relaxed from parallel spins, rougher runs with fewer k-points give the states these energies in meV per Fe or Co atom, by the share of pairs that are opposed: parallel, 0; 1/4 of Fe1–Fe2 at 2.54 Å and 1/3 of Co–Fe1 at 2.93 Å, +73; 1/4 of Fe1–Fe2 at 2.54 Å and half of Co–Fe1 at 2.93 Å, +75; all of Fe1–Fe2 at 2.54 Å and all of Co–Fe1 at 2.93 Å, +204. With each relaxed and with the full k-points, the best other state lies 72 meV per Fe or Co atom higher. The list leaves out further states, from +114 up.", "Band gap (vdW-DF2): none, so it is a metal. The density of states at the Fermi level, averaged over about 0.1 eV, is 1.01 per eV per atom. Its spin polarisation is 45%, in favour of the minority spin."]}, "run_times": {"this_calculation": ["The learned potential PET-OMat, first guess at the structure, which DFT may not use (4 atoms): 11 s on 4 vCPUs (AMD EPYC).", "VASP, vdW-DF2 single point, 19 runs: from 33 s to 10 min (both of those: 4 atoms, 432 k-points, spin-polarised, light settings) on 16 vCPUs, summing to 48 min.", "VASP, vdW-DF2 single point (16 atoms, 128 k-points, spin-polarised, light settings): 4.7 min on 32 vCPUs (Intel Xeon).", "The learned potential PET-OMat, finite-difference Hessian to precondition DFT's relaxation, 3 runs: from 7 s (4 atoms) to 7 s (8 atoms) on 4 vCPUs (Intel Xeon), summing to 21 s.", "VASP, vdW-DF2 relaxation, 3 runs (spin-polarised, 3 steps): from 2.4 min (4 atoms, 7×7×7 k-mesh) to 7.5 min (8 atoms, 196 k-points) on 16 vCPUs, summing to 14 min.", "VASP, vdW-DF2 single point with band energies (4 atoms, 13×13×13 k-mesh, bands at 96 k-points, spin-polarised): 2.1 min on 16 vCPUs (AMD EPYC).", "Together these used 20 vCPU-hours."]}}